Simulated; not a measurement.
{"material": "amorphous SiO₂/largely crystalline HfO₂ with an oxide layer of 50% Lu and 50% Yb", "family": "dipole layers between amorphous silica and largely crystalline hafnia", "design": {"dopant": "Lu", "codopant": "Yb", "share": 50}, "added_cations_1e14_per_cm2": {"Lu": 3.63, "Yb": 3.63}, "method": "Learned potentials made this structure. NEP89 quenched the two films, and PET-MAD relaxed them, and then, with every mass set to 25 u, melted the middle of the stack at 5000 K, held it at 3200 K for 4.5 ps, cooled it to 1400 K in 9 ps and then to 100 K, and relaxed it. r²SCAN in VASP at 420 eV (PAW, Γ point, dipole correction) then relaxed it for up to 12 steps, towards 0.12 eV/Å. Atoms tagged 0 stayed where the potentials put them, and those tagged 2 moved as one body. A threshold shift is the vacuum step of a blank, which is the same stack with a layer of HfO₂, less this stack's. The learned potential is poor for open 4f shells, so it melted Lu in place of Yb, and only the DFT relaxation tells the two apart. There Yb is trivalent, with its 4f electrons held in the core, so their levels are left out of the gap. Our DFT code has no PAW file of Eu, Gd or Yb with 4f in the core, so VASP calculated these cells. The undoped ones are our DFT code's.", "check_against_measurements": "This method missed its check: for six elements, differences between mean shifts were 0.32 V off, where 0.25 was allowed and predicting no change gives 0.44. That supports a large change's direction, and not its size. The other quantities are unchecked. No measured shift was compared for Lu. No measured shift was compared for Yb.", "limits": "There is no silicon channel, gate metal or fixed charge, and the layer was put at the interface by hand. The potentials have no explicit long-range electrostatics. PET-MAD's energies favour large dipoles more than r²SCAN's do, so it probably exaggerates differences between layers. The slab's free faces can set its gap. The melt's height is fixed by an assumed volume for each oxide, which the added thickness mostly repeats.", "note": "This is one small glass. Its step scatters from glass to glass by 0.6 to 1.2 V, depending on the layer, so only the mean of many is a prediction. A state's shares are of its weight inside VASP's PAW spheres, and another division would give other shares.", "zero_of_the_shifts": "The blank only adds HfO₂ to HfO₂, which should shift nothing, yet its vacuum step lies 0.26 ± 0.05 V from that of the stack with no layer, for an unknown cause. So the zero of these shifts is unsure by about that much, and those from the blank were mostly more negative than the measured ones.", "threshold_shift_of_all_cells_V": {"mean": -0.288, "standard_error": 0.083, "cells": 128, "mean_from_the_stack_with_no_layer": -0.023}, "r2SCAN": {"vacuum_step_hafnia_less_silica_eV": -1.194, "slab_gap_eV": 3.943, "highest_filled_state_shares": {"O": 0.89, "Si": 0.0, "Hf": 0.01, "Lu": 0.0, "Yb": 0.09}, "lowest_empty_state_shares": {"O": 0.16, "Si": 0.0, "Hf": 0.83, "Lu": 0.01, "Yb": 0.0}, "threshold_shift_V": -0.733, "largest_force_left_eV_per_angstrom": 0.907, "dopants": {"Lu": {"effective_coordination_number": 5.54, "oxygen_bond_angstrom": 2.228, "share_of_its_oxygens_on_Si": 0.26, "share_of_its_oxygens_on_Hf": 0.74}, "Yb": {"effective_coordination_number": 4.77, "oxygen_bond_angstrom": 2.165, "share_of_its_oxygens_on_Si": 0.56, "share_of_its_oxygens_on_Hf": 0.44}}, "Si_O_Si_bridges": 42, "oxygens_on_one_Si": 12, "O_O_bonds": 0}, "structure_from_the_learned_potentials": {"cell_angstrom": [10.5, 10.5, 29.0], "elements": "O O O O Si O O Si Si Si O O Si O O O O Si Si O O O O O Si Si O Si O O O O O Si Si Si O Si Si Si Si O O O O O O Si O O O O O O O O O O Si Si Si O O Si O O Si O O O Si O O O O O Hf O O Hf O O O O Hf O O O O O O O Hf O Hf O Hf O O Hf O O Hf Hf Hf Hf O Hf Hf O O Hf O O Hf O O O O O O Hf Hf O Hf O O O O O Hf Hf Hf O O Hf O Hf O O Hf O O O O Lu O O O Yb Lu O Yb O Yb O O O Lu Lu O O O Yb", "tags": "10110100000110001001000101100101011111111000110110010101111011101001000121111222212212211111221112221112111221121212212121112112121222221221122211111111111111111111", "positions_angstrom": [[2.999, 7.887, 9.06], [8.428, 9.501, 7.419], [1.15, 2.671, 9.673], [10.105, 8.74, 14.451], [6.46, 1.243, 5.943], [7.396, 6.335, 10.947], [7.334, 5.438, 5.66], [0.918, 10.482, 6.457], [5.293, 10.36, 8.188], [8.407, 6.592, 6.118], [3.147, 2.494, 6.026], [6.744, 7.396, 16.449], [7.501, 7.96, 11.211], [2.041, 4.934, 5.996], [6.105, 4.55, 7.91], [6.341, 0.931, 7.535], [5.14, 0.15, 9.758], [0.314, 2.493, 8.27], [7.405, 8.448, 8.115], [1.967, 10.06, 10.141], [0.814, 1.424, 7.179], [8.409, 8.034, 5.288], [5.873, 8.886, 7.726], [1.962, 5.806, 10.377], [0.693, 5.272, 6.864], [5.67, 1.445, 10.606], [0.253, 5.868, 13.665], [3.574, 0.929, 6.071], [9.287, 2.164, 8.663], [5.113, 2.845, 9.888], [3.861, 0.274, 7.547], [5.311, 1.29, 12.153], [2.281, 0.068, 5.559], [1.639, 8.875, 9.079], [9.515, 9.311, 13.068], [10.093, 4.453, 13.352], [3.613, 7.149, 11.578], [0.617, 6.36, 9.605], [8.526, 2.352, 10.088], [6.284, 5.962, 15.734], [1.763, 10.324, 11.747], [7.872, 6.982, 7.61], [10.147, 10.115, 5.508], [5.003, 0.852, 5.273], [6.239, 8.539, 11.964], [0.487, 7.956, 9.795], [0.218, 3.897, 7.529], [8.466, 5.157, 10.952], [3.14, 4.638, 13.92], [9.927, 5.966, 6.093], [1.153, 6.205, 8.091], [4.56, 5.554, 9.742], [7.592, 0.254, 5.282], [0.343, 9.782, 12.203], [3.555, 4.084, 8.036], [7.943, 3.866, 10.133], [8.473, 0.001, 13.308], [8.754, 4.63, 12.444], [0.721, 2.52, 11.255], [6.264, 4.364, 6.278], [3.415, 6.646, 10.082], [7.287, 1.393, 10.382], [9.849, 5.593, 10.166], [4.898, 4.13, 8.95], [9.664, 2.064, 11.225], [6.743, 2.852, 5.828], [3.355, 4.049, 6.411], [0.759, 3.838, 12.216], [0.94, 9.397, 7.661], [4.732, 4.597, 5.722], [8.635, 9.6, 5.81], [7.611, 8.577, 9.698], [4.583, 9.629, 21.912], [2.64, 7.334, 14.106], [6.765, 0.912, 16.278], [4.239, 4.332, 20.105], [3.451, 5.889, 15.336], [7.352, 0.883, 23.671], [2.054, 9.627, 21.706], [0.812, 2.629, 23.294], [7.352, 7.885, 23.683], [1.998, 5.177, 16.56], [7.352, 4.378, 23.678], [4.909, 4.383, 23.72], [2.324, 0.804, 17.363], [4.908, 7.877, 23.723], [4.588, 2.631, 21.907], [4.13, 7.982, 20.08], [6.567, 2.869, 18.213], [1.12, 4.513, 19.42], [9.214, 4.329, 20.13], [9.404, 6.196, 17.852], [6.057, 2.63, 23.3], [9.83, 9.629, 21.915], [2.634, 4.276, 18.158], [1.058, 7.734, 19.422], [5.269, 2.53, 19.721], [4.91, 0.882, 23.723], [7.303, 6.138, 21.722], [6.056, 9.629, 23.304], [6.714, 6.365, 18.974], [9.002, 7.808, 20.03], [5.465, 2.598, 16.467], [0.807, 6.13, 23.296], [0.022, 2.548, 19.401], [10.439, 9.573, 19.372], [6.449, 0.879, 19.791], [3.469, 7.88, 22.191], [6.052, 6.13, 23.304], [9.863, 3.554, 14.642], [3.825, 9.84, 18.257], [8.716, 7.881, 22.205], [1.343, 9.362, 17.435], [7.302, 9.631, 21.718], [5.026, 6.158, 19.784], [4.586, 6.132, 21.904], [10.164, 4.383, 23.725], [4.032, 2.763, 18.065], [2.105, 7.883, 23.67], [1.118, 0.705, 19.211], [9.832, 6.133, 21.91], [10.212, 6.025, 19.688], [5.178, 9.868, 19.832], [3.961, 0.983, 20.145], [3.472, 4.381, 22.188], [9.252, 0.89, 20.011], [1.454, 2.623, 17.718], [2.059, 2.632, 21.706], [3.554, 6.171, 18.436], [2.105, 4.377, 23.663], [2.758, 8.077, 18.3], [3.474, 0.88, 22.189], [8.72, 4.382, 22.203], [10.165, 0.881, 23.723], [9.835, 2.633, 21.911], [0.81, 9.627, 23.295], [6.409, 9.173, 18.379], [8.722, 0.881, 22.2], [2.105, 0.878, 23.659], [9.325, 2.625, 17.842], [7.915, 7.712, 18.117], [2.056, 6.136, 21.71], [10.163, 7.878, 23.727], [7.307, 2.636, 21.717], [3.495, 7.988, 16.419], [9.347, 4.335, 16.486], [1.767, 1.476, 11.945], [4.133, 1.028, 16.331], [7.537, 4.961, 15.714], [6.711, 0.853, 13.84], [7.878, 0.995, 18.187], [2.938, 9.874, 12.769], [2.055, 5.824, 12.65], [8.853, 8.18, 12.073], [1.489, 8.892, 15.178], [9.061, 9.508, 17.974], [5.359, 6.588, 14.513], [5.136, 9.97, 14.379], [3.645, 1.122, 14.04], [5.269, 9.501, 16.48], [5.35, 2.454, 14.509], [1.94, 0.472, 15.378], [5.08, 4.938, 16.384], [4.578, 8.243, 13.117]]}, "structure_after_r2SCAN": {"cell_angstrom": [10.5, 10.5, 29.0], "elements": "O O O O Si O O Si Si Si O O Si O O O O Si Si O O O O O Si Si O Si O O O O O Si Si Si O Si Si Si Si O O O O O O Si O O O O O O O O O O Si Si Si O O Si O O Si O O O Si O O O O O Hf O O Hf O O O O Hf O O O O O O O Hf O Hf O Hf O O Hf O O Hf Hf Hf Hf O Hf Hf O O Hf O O Hf O O O O O O Hf Hf O Hf O O O O O Hf Hf Hf O O Hf O Hf O O Hf O O O O Lu O O O Yb Lu O Yb O Yb O O O Lu Lu O O O Yb", "tags": "10110100000110001001000101100101011111111000110110010101111011101001000121111222212212211111221112221112111221121212212121112112121222221221122211111111111111111111", "positions_angstrom": [[3.034, 7.915, 9.021], [8.428, 9.501, 7.419], [1.18, 2.694, 9.644], [10.219, 8.733, 14.499], [6.46, 1.243, 5.943], [7.43, 6.42, 11.026], [7.334, 5.438, 5.66], [0.918, 10.482, 6.457], [5.293, 10.36, 8.188], [8.407, 6.592, 6.118], [3.147, 2.494, 6.026], [7.002, 7.726, 16.224], [7.603, 8.053, 11.215], [2.041, 4.934, 5.996], [6.105, 4.55, 7.91], [6.341, 0.931, 7.535], [5.167, 0.159, 9.76], [0.314, 2.493, 8.27], [7.405, 8.448, 8.115], [2.004, 10.097, 10.125], [0.814, 1.424, 7.179], [8.409, 8.034, 5.288], [5.873, 8.886, 7.726], [2.004, 5.866, 10.396], [0.693, 5.272, 6.864], [5.697, 1.467, 10.58], [0.321, 5.858, 13.724], [3.574, 0.929, 6.071], [9.287, 2.164, 8.663], [5.117, 2.845, 9.872], [3.861, 0.274, 7.547], [5.315, 1.377, 12.122], [2.281, 0.068, 5.559], [1.674, 8.904, 9.067], [9.642, 9.345, 13.122], [10.171, 4.46, 13.297], [3.697, 7.254, 11.537], [0.654, 6.391, 9.61], [8.551, 2.403, 10.09], [6.596, 6.266, 15.518], [1.869, 10.403, 11.729], [7.872, 6.982, 7.61], [10.147, 10.115, 5.508], [5.003, 0.852, 5.273], [6.368, 8.781, 11.89], [0.535, 7.987, 9.801], [0.218, 3.897, 7.529], [8.48, 5.223, 10.939], [3.37, 4.879, 13.865], [9.927, 5.966, 6.093], [1.153, 6.205, 8.091], [4.571, 5.558, 9.741], [7.592, 0.254, 5.282], [0.525, 9.789, 12.321], [3.555, 4.084, 8.036], [7.967, 3.919, 10.129], [8.674, 0.098, 13.351], [8.832, 4.672, 12.409], [0.77, 2.579, 11.225], [6.264, 4.364, 6.278], [3.46, 6.692, 10.067], [7.32, 1.439, 10.424], [9.864, 5.654, 10.16], [4.898, 4.13, 8.95], [9.706, 2.136, 11.221], [6.743, 2.852, 5.828], [3.355, 4.049, 6.411], [0.85, 3.907, 12.169], [0.94, 9.397, 7.661], [4.732, 4.597, 5.722], [8.635, 9.6, 5.81], [7.713, 8.59, 9.677], [4.945, 9.968, 21.661], [2.779, 7.507, 14.019], [6.995, 1.138, 16.081], [4.541, 4.663, 19.87], [3.744, 6.161, 15.245], [7.714, 1.222, 23.421], [2.416, 9.966, 21.455], [1.174, 2.968, 23.043], [7.713, 8.224, 23.432], [2.277, 5.479, 16.445], [7.713, 4.717, 23.427], [5.27, 4.722, 23.469], [2.566, 1.061, 17.156], [5.27, 8.216, 23.472], [4.949, 2.97, 21.656], [4.446, 8.303, 19.845], [6.888, 3.148, 17.947], [1.41, 4.842, 19.242], [9.516, 4.672, 19.902], [9.711, 6.56, 17.631], [6.418, 2.969, 23.05], [10.192, 9.968, 21.664], [2.938, 4.578, 18.031], [1.366, 8.031, 19.228], [5.587, 2.865, 19.477], [5.272, 1.221, 23.472], [7.665, 6.477, 21.472], [6.417, 9.968, 23.053], [7.029, 6.698, 18.749], [9.318, 8.151, 19.788], [5.737, 2.874, 16.254], [1.168, 6.469, 23.046], [0.307, 2.873, 19.154], [10.733, 9.877, 19.102], [6.746, 1.185, 19.504], [3.83, 8.219, 21.94], [6.413, 6.47, 23.053], [9.914, 3.502, 14.545], [4.088, 10.146, 18.041], [9.078, 8.22, 21.954], [1.604, 9.614, 17.26], [7.663, 9.97, 21.468], [5.342, 6.492, 19.544], [4.947, 6.471, 21.653], [10.526, 4.722, 23.474], [4.372, 3.128, 17.852], [2.467, 8.222, 23.419], [1.357, 0.983, 18.962], [10.194, 6.472, 21.66], [10.508, 6.364, 19.452], [5.46, 10.202, 19.591], [4.285, 1.328, 19.904], [3.833, 4.72, 21.938], [9.535, 1.241, 19.767], [1.806, 2.918, 17.573], [2.42, 2.971, 21.455], [3.886, 6.486, 18.199], [2.467, 4.716, 23.412], [3.055, 8.371, 18.102], [3.835, 1.219, 21.938], [9.081, 4.721, 21.952], [10.527, 1.22, 23.472], [10.196, 2.972, 21.66], [1.172, 9.966, 23.045], [6.676, 9.453, 18.158], [9.084, 1.22, 21.95], [2.467, 1.217, 23.409], [9.616, 2.995, 17.609], [8.202, 8.039, 17.866], [2.417, 6.475, 21.459], [10.524, 8.217, 23.476], [7.669, 2.975, 21.466], [3.763, 8.288, 16.21], [9.75, 4.732, 16.259], [1.829, 1.547, 11.899], [4.359, 1.343, 16.141], [7.894, 5.317, 15.54], [6.931, 1.012, 13.701], [8.195, 1.344, 17.938], [3.09, 10.025, 12.727], [2.123, 5.945, 12.685], [8.956, 8.269, 12.087], [1.662, 9.136, 15.013], [9.321, 9.843, 17.746], [5.608, 6.854, 14.325], [5.331, 10.202, 14.246], [3.86, 1.327, 13.925], [5.516, 9.79, 16.3], [5.626, 2.671, 14.315], [2.15, 0.697, 15.224], [5.423, 5.212, 16.183], [4.709, 8.457, 12.992]]}, "run_times": ["melt and quench of 2 cells with the learned potential PET-MAD, 64 runs (164 atoms): 2,031 to 5,452 s each on 4 vCPUs (AMD EPYC, Intel Xeon).", "r²SCAN relaxation in VASP, 128 runs (164 atoms): 2,058 to 8,592 s each on 16 vCPUs (AMD EPYC, Intel Xeon).", "HSE06 single point in VASP, 4 runs (164 atoms): 1,301 to 2,022 s each on 16 vCPUs (AMD EPYC, Intel Xeon)."]}